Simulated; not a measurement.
{"formula": "Hg3UTe2Cl6", "space_group": "P2_1/c", "property": "magnetic ground state among collinear orders", "method": {"name": "r²SCAN+rVV10", "program": "dft", "known_error": "On compounds of Ce, Yb and the actinides in our tests, it told rightly whether a magnet has a net moment or is an antiferromagnet in 29 of 41, and gave moments to 30 of 43 that have no magnetic order."}, "notes": ["The moments are spins alone, and a site's is that within a sphere whose radius is about 0.4 of its atom's shortest bond.", "The values with spin–orbit coupling rest on a further run, with no atom moved and the spins started along c. All the others leave it out.", "A partly filled 5f shell has several states in r²SCAN, and a calculation can end in one that is up to 0.1 eV per atom above the lowest, with another gap and another ranking of the magnetic orders.", "The moments on uranium are the spins alone, without the orbital moment, which opposes the spin and is usually as large or larger. The real moments on uranium, and their order, may be quite different, or they may vanish.", "r²SCAN puts the filled 5f levels of uranium too high and the empty ones too low, so the real gap may be much wider than r²SCAN's, as it was by 1.5 to 2 eV in our tests of three dioxides."], "caution": "Some of these results are doubtful; see the notes after them.", "structure": {"cell": {"a": 6.801, "b": 7.885, "c": 13.645, "beta": 91.83}, "sites": [["Hg", "2a", 0, 0, 0], ["Hg", "4e", 0.0006, 0.2046, 0.2629], ["U", "2d", 0.5, 0, 0.5], ["Te", "4e", 0.2083, 0.5328, 0.6701], ["Cl", "4e", 0.1778, 0.658, 0.9404], ["Cl", "4e", 0.334, 0.0535, 0.6683], ["Cl", "4e", 0.3445, 0.2199, 0.927]], "relaxed_in": "r²SCAN+rVV10", "starting_structure": "a calculated one from the Materials Project"}, "values": {"magnetic_order": "ferromagnetic", "kind_of_order_is_decided_in_this_method": false, "net_moment_μB_per_formula_unit": 2.0, "magnetisation_T": 0.064, "site_moments_μB": {"U": 1.88}, "with_spin_orbit": {"sizes_of_spin_moments_μB": {"U": 1.76}, "net_spin_moment_μB_per_formula_unit": 1.89}, "without_it_on_the_same_k_points": {"sizes_of_spin_moments_μB": {"U": 1.88}, "net_spin_moment_μB_per_formula_unit": 2.0}}, "ground_state": {"method": "r²SCAN+rVV10", "program": "dft", "energy_above_hull_meV_per_atom": 0}, "notes_on_the_results": {"notes": ["The lowest orders that were compared lie within 1 meV per magnetic atom of each other, so in this method the crystal would order only below about 10 K, if at all, unless other pairs of spins couple more strongly.", "The magnetic order is undecided, since the lowest states are too close to rank with confidence. One of them has opposed spins and no net moment, and the values are for another.", "This is the lowest state found from seven collinear starts. With the full k-points, and relaxed only where that promised a gain, the best other state, in which the share of U–U pairs that are opposed is none at 6.80 Å and all at 7.88 Å, lies within 0.1 meV per U of it. The gap depends on the order: in r²SCAN+rVV10 and on the same k-points, another state, with opposed spins and no net moment, has a gap that is 0.06 eV wider."]}}